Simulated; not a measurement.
{"material": "amorphous As₃₅Si₃₀S₂₃Te₁₂", "family": "infrared chalcogenide glasses", "design": {"base": "As", "second": "Si", "second_percent": 30, "third": "Te", "third_percent": 12, "fourth": "S", "fourth_percent": 23}, "nominal_atomic_percent": {"As": 35.0, "S": 23.0, "Si": 30.0, "Te": 12.0}, "method": "One cell of this glass, which learned potentials quenched from the melt and DFT then relaxed. One cell's values scatter about the glass's. The melts were cooled under a load, which was chosen to bring six trial glasses near their measured densities. So fast a quench leaves more disorder than a real glass has, and the composition may really crystallise or unmix. VASP then calculated the cells in r²SCAN+rVV10 at one k-point, without spin. A cell counts as relaxed if no force is over 0.15 eV/Å. A learned potential proposes how the ions follow a strain or a field, and directions in which it slides are pinned. That can leave one cell's modulus a fifth too high. The moduli are Voigt's averages, an upper bound. Neighbours are counted within 0.4 Å of the sum of their covalent radii but not across four-membered rings, and their means are over the atoms. The mean bond length averages each kind of bond's median. The formation energy is from the elements' crystals and molecules, whose runs had their own cutoff and k-meshes, with no correction. The electrons' responses are plain r²SCAN's. The spectrum is of independent electrons on a finer mesh, with the empty bands raised by HSE06's shift. Tauc's line is fitted where α is 100,000 to 400,000 per cm. The index is at 1550 nm, from that spectrum alone. The index leaves out the defects' absorption, below the Tauc gap or under 0.25 eV in r²SCAN. A nearly gapless cell's index can be a fifth from the others'.", "check_against_measurements": {"summary": "Against measurements on chalcogenide films and glasses, this method's mean error, and its root-mean-square error in a change, were: density 3% low and 4% (32 cases, and 1 with no value); Young's modulus 14% low and 20% (32 cases); index 7% high and 11% (18 cases); dielectric constant κ 4% high and 24% (8 cases, and 2 with no value); Tauc gap 22% low and 29% (27 cases). Over amorphous materials of all sorts, they were 1% high and 2% for 50 bond lengths, and 1% high and 13% for 53 coordination numbers. Between like materials the Tauc gap did no better than predicting no change. There were too few cases to judge dielectric constant κ. No formation energy or thermal conductivity was compared.", "properties": {"density": {"bar": "met", "least_change_taken_as_resolved": "10%"}, "Young's modulus": {"bar": "missed, with an error in a change of 20%, against a bar of 13% and 44% for predicting no change", "least_change_taken_as_resolved": "22%"}, "refractive index": {"bar": "missed, with an error in a change of 11%, against a bar of 3.5% and 22% for predicting no change", "least_change_taken_as_resolved": "13%"}, "mean bond length": {"bar": "missed, with an error in a change of 2.7% among films, against a bar of 2% and 22% for predicting no change", "least_change_taken_as_resolved": "4%"}, "mean coordination number": {"bar": "missed, with an error in a change of 13% (15% among films), against a bar of 10% and 69% for predicting no change", "least_change_taken_as_resolved": "17%"}}, "failed": {"Tauc gap, between like materials": "an error in a change of 29%, against a bar of 9% and 24% for predicting no change"}}, "atoms_in_the_cell": {"As": 34, "S": 22, "Si": 29, "Te": 12}, "density_g_per_cm3": 3.478, "youngs_modulus_gpa": 25.85, "mean_coordination": 2.969, "mean_bond_length_angstrom": 2.368, "formation_energy_ev_per_atom": -0.134, "static_dielectric_constant": 11.341, "refractive_index": 2.988, "tauc_gap_ev": 0.911, "bulk_modulus_gpa": 18.217, "shear_modulus_gpa": 10.229, "electronic_dielectric_constant": 8.324, "hse06_gap_between_levels_at_gamma_ev": 0.861, "failures": [], "structure_from_the_learned_potential": {"cubic_cell_side_angstrom": 13.871, "positions_angstrom": {"As": [[8.856, 1.775, 0.442], [2.183, 11.819, 11.392], [10.243, 3.126, 12.819], [7.915, 10.163, 2.254], [1.862, 4.81, 10.643], [4.139, 8.334, 10.683], [5.235, 9.206, 3.92], [10.339, 9.626, 8.694], [6.861, 3.202, 1.037], [3.51, 3.41, 5.194], [8.901, 6.376, 0.76], [8.198, 10.958, 5.427], [8.286, 11.157, 0.023], [12.054, 2.668, 1.992], [6.921, 5.362, 4.081], [3.826, 9.084, 5.984], [0.033, 0.871, 12.751], [2.627, 7.905, 8.744], [2.187, 8.298, 12.238], [8.581, 0.964, 3.798], [6.337, 1.626, 2.917], [7.674, 6.451, 7.792], [3.909, 10.683, 9.921], [6.688, 11.415, 7.397], [3.696, 6.629, 5.618], [2.789, 3.817, 2.887], [1.228, 0.664, 3.085], [5.926, 11.418, 11.178], [5.817, 9.042, 7.504], [8.427, 6.884, 5.477], [9.45, 9.484, 12.42], [0.617, 4.882, 12.75], [9.236, 11.067, 10.569], [11.002, 8.061, 6.506]], "S": [[11.987, 0.684, 5.131], [12.983, 7.591, 10.646], [11.93, 11.435, 5.895], [11.502, 9.084, 1.677], [5.798, 8.414, 13.812], [0.347, 12.47, 3.422], [12.874, 10.904, 11.22], [6.547, 2.726, 6.487], [11.323, 6.043, 3.707], [2.098, 7.104, 1.691], [10.799, 12.247, 2.651], [8.277, 0.353, 10.926], [0.173, 6.482, 7.012], [4.39, 11.436, 0.541], [0.069, 9.895, 8.117], [7.922, 3.308, 9.56], [12.403, 6.101, 0.654], [8.799, 0.391, 7.462], [10.98, 13.138, 13.117], [13.868, 3.495, 5.235], [5.641, 0.694, 9.048], [4.217, 5.284, 13.844]], "Si": [[1.329, 6.663, 5.192], [12.68, 4.925, 2.429], [0.293, 1.175, 10.428], [11.536, 1.267, 12.445], [9.701, 2.666, 2.489], [6.072, 10.508, 13.455], [10.394, 10.007, 5.368], [5.794, 3.24, 4.572], [7.71, 1.256, 9.073], [9.068, 4.555, 8.234], [10.212, 10.188, 2.989], [7.031, 8.907, 5.468], [5.622, 7.032, 3.001], [1.21, 7.117, 10.45], [0.795, 4.855, 3.74], [8.463, 1.914, 5.958], [7.238, 7.943, 1.514], [13.224, 1.937, 3.923], [11.184, 12.215, 11.194], [3.809, 5.83, 2.029], [9.3, 7.538, 9.251], [2.361, 6.339, 13.552], [13.296, 8.468, 6.588], [10.918, 7.045, 1.854], [12.531, 9.453, 9.661], [6.187, 13.852, 10.989], [4.143, 12.505, 12.563], [8.336, 4.592, 2.268], [12.227, 12.653, 4.195]], "Te": [[0.595, 8.951, 4.424], [0.155, 3.383, 9.203], [3.657, 5.611, 8.023], [11.707, 0.526, 9.791], [1.425, 2.699, 0.035], [7.705, 7.903, 11.164], [5.22, 12.535, 5.58], [10.86, 5.582, 9.623], [10.263, 3.616, 6.252], [2.128, 13.645, 9.485], [4.843, 1.037, 12.792], [2.816, 0.807, 5.269]]}}, "structure_relaxed_by_dft": {"cubic_cell_side_angstrom": 13.878, "positions_angstrom": {"As": [[8.954, 1.809, 0.405], [2.153, 11.898, 11.358], [10.486, 2.968, 12.773], [7.908, 10.239, 2.363], [1.808, 4.673, 10.628], [3.951, 8.321, 10.854], [5.29, 9.243, 4.012], [10.306, 9.575, 8.712], [6.935, 3.253, 0.934], [3.551, 3.414, 5.061], [8.903, 6.558, 0.737], [8.228, 11.001, 5.639], [8.213, 11.27, 0.141], [12.148, 2.78, 1.95], [6.992, 5.406, 4.03], [3.888, 9.126, 6.074], [0.116, 0.718, 12.639], [2.671, 7.809, 8.768], [1.853, 8.226, 12.187], [8.783, 1.179, 3.794], [6.505, 1.665, 2.818], [7.658, 6.387, 7.753], [3.879, 10.647, 9.991], [6.695, 11.277, 7.654], [3.826, 6.592, 5.637], [2.823, 3.875, 2.762], [1.236, 0.777, 3.024], [5.811, 11.485, 11.336], [5.855, 8.91, 7.614], [8.561, 6.878, 5.499], [9.273, 9.525, 12.472], [0.588, 4.716, 12.776], [9.284, 11.073, 10.593], [11.049, 8.099, 6.494]], "S": [[12.034, 0.762, 5.122], [12.885, 7.152, 10.092], [12.054, 11.455, 5.838], [11.525, 9.203, 1.711], [5.671, 8.591, 0.074], [0.278, 12.601, 3.191], [12.851, 10.431, 11.379], [6.591, 2.805, 6.379], [11.347, 6.117, 3.654], [2.091, 7.128, 1.646], [10.709, 12.325, 2.713], [8.352, 0.366, 10.905], [0.273, 6.459, 6.916], [4.27, 11.626, 0.628], [0.044, 9.831, 8.149], [7.581, 3.25, 9.401], [12.415, 6.216, 0.593], [8.813, 0.403, 7.368], [11.106, 12.965, 13.124], [0.069, 3.59, 5.167], [5.685, 0.509, 9.018], [4.21, 5.429, 13.711]], "Si": [[1.456, 6.698, 5.129], [12.728, 5.049, 2.377], [0.325, 1.071, 10.33], [11.62, 1.048, 12.355], [9.814, 2.838, 2.413], [5.979, 10.676, 13.623], [10.432, 10.077, 5.417], [5.864, 3.287, 4.439], [7.72, 1.171, 9.019], [9.001, 4.559, 8.467], [10.215, 10.251, 3.046], [7.104, 8.899, 5.581], [5.628, 7.068, 3.018], [1.115, 6.96, 10.329], [0.855, 4.946, 3.648], [8.575, 2.073, 5.991], [7.215, 8.064, 1.545], [13.241, 2.027, 3.898], [11.356, 11.974, 11.228], [3.853, 5.901, 1.926], [9.068, 7.598, 9.335], [2.253, 6.305, 13.529], [13.352, 8.436, 6.565], [10.944, 7.16, 1.82], [12.494, 9.217, 9.626], [6.273, 13.844, 10.984], [4.078, 12.628, 12.606], [8.371, 4.706, 2.175], [12.242, 12.737, 4.159]], "Te": [[0.694, 9.014, 4.447], [13.849, 3.344, 9.279], [3.734, 5.564, 8.048], [11.88, 0.106, 9.658], [1.503, 2.548, 0.016], [7.376, 8.261, 11.109], [5.06, 12.321, 5.941], [10.099, 5.55, 10.451], [10.447, 3.652, 6.635], [2.239, 13.634, 9.39], [4.89, 1.131, 12.705], [2.866, 0.779, 5.158]]}}, "run_times": ["melt and quench on a learned NEP in LAMMPS, and an anneal on PET-MAD-S 1.6, 6 runs (97 to 103 atoms): 1,173 to 1,482 s each on 4 vCPUs (AMD EPYC).", "r²SCAN+rVV10 relaxation in VASP, 6 runs (97 to 103 atoms): 463 to 1,126 s each on 16 vCPUs (AMD EPYC).", "r²SCAN response to a field in VASP, 3 runs (97 to 103 atoms): 1,570 to 2,935 s each on 16 vCPUs (AMD EPYC).", "r²SCAN+rVV10 force constants in VASP, 3 runs (97 to 103 atoms): 644 to 3,910 s each on 16 vCPUs (AMD EPYC).", "r²SCAN+rVV10 elastic constants in VASP, 6 runs (97 to 103 atoms): 573 to 1,511 s each on 16 vCPUs (AMD EPYC, Intel Xeon).", "HSE06 levels in VASP, 4 runs (97 to 103 atoms): 114 to 302 s each on 16 vCPUs (AMD EPYC, Intel Xeon).", "r²SCAN optical spectrum in VASP, 4 runs (97 to 103 atoms): 543 to 1,074 s each on 16 vCPUs (AMD EPYC).", "r²SCAN response to a field in VASP, with no result: 115 s on 16 vCPUs (AMD EPYC)."]}